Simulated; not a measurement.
{"formula": "Ba7SrTi8O24", "space_group": "I4mm", "property": "lattice thermal conductivity", "of": {"temperature_K": 300}, "method": {"name": "harmonic phonons by finite displacements in r²SCAN", "program": "Our DFT code for the forces and phonopy 4.13 for the interpolation, with our own scripts for the force constants and sums", "known_error": "In our tests of r²SCAN, 11 of 136 crystals with a measured structure had an imaginary mode, and in 7 crystals whose lowest mode was at 20i to 73i cm⁻¹, VASP's lay within 9 cm⁻¹ of it."}, "notes": ["The remaining notes are on the crystal's structure and ground state.", "The gap in r²SCAN is typically 20 to 30% too narrow, by our tests."], "caution": "Some of these results are doubtful; see the notes after them.", "values": {"conductivity_W_per_m_K": null}, "structure": {"cell": {"a": 7.928, "c": 16.353}, "sites": [["Ba", "2a", 0, 0, 0], ["Ba", "2a", 0, 0, 0.2486], ["Ba", "2a", 0, 0, 0.4981], ["Ba", "4b", 0, 0.5, 0.2488], ["Ba", "4b", 0, 0.5, 0.499], ["Sr", "2a", 0, 0, 0.7528], ["Ti", "8c", 0.2482, 0.2482, 0.6292], ["Ti", "8c", 0.2489, 0.2489, 0.8774], ["O", "8c", 0.2455, 0.2455, 0.7406], ["O", "8c", 0.2494, 0.2494, 0.9894], ["O", "8d", 0.2466, 0, 0.8671], ["O", "8d", 0.2481, 0, 0.6189], ["O", "8d", 0.251, 0, 0.1201], ["O", "8d", 0.2511, 0, 0.3679]], "relaxed_in": "r²SCAN", "starting_structure": "an ordered model of a disordered alloy, made by putting other elements into a structure from the Materials Project or the Crystallography Open Database and relaxing it with the learned potential PET-OMat"}, "ground_state": {"method": "r²SCAN", "program": "our DFT code", "energy_above_hull_meV_per_atom": 4, "magnetic_order": "none"}, "notes_on_the_results": {"notes": ["No conductivity was calculated, since the Boltzmann equation needs every phonon to be real.", "There are imaginary modes at 3 of the 4 wavevectors that were calculated. The lowest calculated mode is 118i cm⁻¹ at Γ. It has 55% of its kinetic energy on O and 45% on Ti, and moves the atoms mostly perpendicular to c. O moves furthest. So the crystal would distort at 0 K, unless zero-point motion prevents it. Heat can make such a structure stable, which harmonic phonons can't show."]}, "run_times": {"this_property": ["Our DFT code, r²SCAN single point, 172 runs: from 21 s (40 atoms, 4×4×4 k-mesh) to 2.5 min (80 atoms, 32 k-points) on 16 vCPUs, summing to 3.4 h.", "Our DFT code, r²SCAN DFPT permittivity and Born charges with their ground state (40 atoms, 32 k-points, 32-point k-mesh for the density and further k-points of its own for the field's response): 46 s on 16 vCPUs (AMD EPYC).", "phonopy, phonon spectrum and thermal properties from given force constants (40 atoms): 31 s on 4 vCPUs (Intel Xeon).", "phonopy, phonon density of states from given force constants (40 atoms): 10 s on 4 vCPUs (Intel Xeon).", "Together these used 55 vCPU-hours."]}}